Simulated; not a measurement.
{"property": "adsorption energy", "adsorbate": "HfCp(NMe2)3", "adsorbate_name": "(cyclopentadienyl)tris(dimethylamido)hafnium", "adsorbate_formula": "C11H23HfN3", "surface": "bare β-Ga₂O₃(010)", "series": ["Adsorption of compounds of Hf on bare β-Ga₂O₃(010), changing the ligands", "Adsorption of HfCp(NMe2)3 on bare oxides, changing the oxide", "Adsorption of HfCp(NMe2)3 on β-Ga₂O₃(010), changing how the surface is ended"], "definition": "The energy of the slab with one adsorbate, less those of the relaxed clean slab and the free adsorbate, so that a negative one means binding. It has no zero-point, thermal or spin–orbit term.", "method": "Plane-wave PAW DFT, with a dipole correction and Gaussian smearing of 0.01 eV, extrapolated to none. r²SCAN+rVV10 relaxed the slabs at a cutoff of 570 eV with the Γ point. rev-vdW-DF2, RPBE-D3, HSE06-D3 and ωB97M-V are self-consistent single points on those structures, at 510 eV (570 for ωB97M-V). D3 is the dftd3 library's, with zero damping for RPBE and Becke–Johnson damping for HSE06. The free adsorbate is in a box, at Γ, relaxed from a conformer that the learned potential OrbMol chose. The DFT code's cutoffs are the middle of a smooth edge, and its single points have its search for lower electronic states. The slab's runs have no spin, and that with the adsorbate was tested for a magnetic state.", "slab": "The slab was cut from the bulk crystal, with 6 planes, of which the lowest 2 are held. Its back is bare and relaxed. Its cell has 48 Ga and 72 O, and one adsorbate on one side, which is 0.73 per nm².", "search": "The learned potential PET-MAD with D3 and another learned potential proposed poses from 240 starts and 48 further moves. DFT took a few steps in 15 trials, and went on to relax 4. The search was for the whole molecule, and didn't look for its reactions, whose products may lie much lower. DFT also started from the structure that was found for ZrCp(NMe2)3 on the same slab, with its metal replaced. A further search with PET-MAD, from 80 more starts, let the molecule's ligands slip on its metal, and DFT's trials include its best whole poses. Starts were put in contact, so a barrier may lie between the gas and a structure here.", "known_errors": "Against 25 measured energies of small molecules on bare MgO, TiO₂ and ZnO, r²SCAN+rVV10 passed our check. It missed them by 0.12 eV on average (20% of their mean), always binding too strongly, and changes between like cases by 0.08 eV (23%). The other methods' errors in the energies were 9% in rev-vdW-DF2, 17% in RPBE-D3, 24% in HSE06-D3 and 19% in ωB97M-V. None of those adsorbates had Hf, so this case counts as unchecked. In 76 adsorptions of molecules on silicon and, less often, its oxide and nitride, mostly weak ones, the mean differences from our values corrected to CCSD(T) were 8% (0.05 eV) for r²SCAN+rVV10, 10% for rev-vdW-DF2, 12% for ωB97M-V, 15% for RPBE-D3 and 17% for HSE06-D3. In 70 random cases, two searches that were at least as thorough as this one differed by over 0.05 eV in five (by up to 1.2 eV, or about 50%), and in a sixth only one of them found a minimum with the molecule whole. So a lower structure is missed in a few per cent or more. In 25 cases, 1.3 to 2 times the area moved the energy by 0.02 eV on average (1%), and 0.19 at most. In 27 cases on nine crystalline faces, a slab half as thick again moved it by 0.01 eV on average (1%) and 0.08 at most, but on rutile TiO₂(110) the thickness moved it by up to 0.3 eV (12%).", "notes": ["The energies here count from a higher, metastable form."], "adsorption_energy_eV": {"r²SCAN+rVV10": -4.53, "rev-vdW-DF2": -3.93, "RPBE-D3": -3.78, "HSE06-D3": -4.68, "ωB97M-V": -4.88}, "agreement": "The 5 functionals agree on the sign. They span 1.10 eV, or 24% of r²SCAN+rVV10's value.", "in_r²SCAN+rVV10": {"geometry": {"about": "A bond here is a distance within 0.4 Å of the sum of two covalent radii, or 0.3 Å with H.", "binding": "Its Hf is bonded to 2 O of the surface; 2 of its N are each bonded to 1 Ga of the surface. Within the slab 4 Ga–O bonds opened and 3 Ga–O bonds formed.", "bonds_to_the_surface": {"adsorbate Hf (which had bonds to 5 C and 3 N) to surface O (which had bonds to 2 Ga)": {"ang": [2.15, 2.55], "bond_index_ICOBI": [0.54, 0.25]}, "adsorbate N (which had bonds to 2 C and 1 Hf) to surface Ga (which had bonds to 4 O)": {"ang": [1.89, 1.95], "bond_index_ICOBI": [0.69, 0.62]}}, "height_of_its_lowest_C_over_the_outermost_O_ang": 0.93, "its_most_changed_bonds_free_and_adsorbed_ang": {"Hf–N": [[2.036, 2.391], [2.042, 2.359], [2.047, 2.08]], "Hf–C": [[2.512, 2.607], [2.535, 2.592], [2.554, 2.506], [2.537, 2.57]], "C–N": [[1.445, 1.49], [1.447, 1.485], [1.447, 1.471], [1.445, 1.46]]}, "largest_move_in_the_slab_but_for_H_ang": {"O": 2.44}, "shortest_distance_to_its_periodic_images_ang": 4.89}, "parts_of_the_energy_eV": {"straining_the_slab": 2.09, "straining_the_adsorbate": 3.36, "between_its_periodic_images_without_the_slab": -0.02, "joining_the_two_in_those_shapes": -9.96}, "rVV10's_term_within_the_whole_eV": -1.04, "bader_charges_e": {"net_on_the_adsorbate's_atoms": 0.38, "at_its_closest_bonds_before_and_after": {"adsorbate N (which had bonds to 2 C and 1 Hf)": [-1.25, -1.26], "surface Ga (which had bonds to 4 O)": [1.92, 1.84], "adsorbate Hf (which had bonds to 5 C and 3 N)": [2.35, 2.46], "surface O (which had bonds to 2 Ga)": [-1.23, -1.33]}}, "dipole_of_the_free_adsorbate_debye": 0.21, "shift_of_the_vacuum_level_on_adsorption_eV": -0.67, "other_relaxed_structures": [{"binding": "Its Hf is bonded to 2 O of the surface; 3 of its N are each bonded to 1 Ga of the surface. Within the adsorbate 3 Hf–C bonds opened. Within the slab 1 Ga–O bond opened.", "closest_bonds": ["adsorbate Hf (which had bonds to 5 C and 3 N) to surface O (which had bonds to 2 Ga), 2.02 Å", "adsorbate Hf (which had bonds to 5 C and 3 N) to surface O (which had bonds to 3 Ga), 2.09 Å"], "energy_from_the_same_zero_eV": -4.42}, {"binding": "Its Hf is bonded to 2 O of the surface; 2 of its N are each bonded to 1 Ga of the surface; 1 of its C is bonded to 1 Ga of the surface. Within the adsorbate 3 Hf–C bonds opened.", "closest_bonds": ["adsorbate Hf (which had bonds to 5 C and 3 N) to surface O (which had bonds to 2 Ga), 2.10 Å", "adsorbate Hf (which had bonds to 5 C and 3 N) to surface O (which had bonds to 2 Ga), 2.16 Å"], "energy_from_the_same_zero_eV": -3.57}], "structure": {"about": "In Å, from the slab's nearest atom, with z along the outward normal.", "cell_ang": [[11.595, 0.0, 0.0], [-2.913, 11.854, 0.0], [0.0, 0.0, 32.0]], "adsorbate": ["Hf 1.82 1.37 2.29", "C 3.31 1.55 4.30", "C 4.13 1.00 3.27", "C 3.67 -0.30 3.01", "C 2.58 -0.56 3.87", "C 2.37 0.57 4.67", "H 3.41 2.53 4.74", "H 4.95 1.48 2.76", "H 4.10 -0.99 2.30", "H 2.03 -1.48 3.95", "H 1.60 0.67 5.42", "C 1.82 4.60 2.61", "N 2.67 3.55 2.02", "C 4.08 3.90 2.38", "H 1.85 4.52 3.70", "H 2.20 5.59 2.35", "H 0.79 4.50 2.28", "H 4.31 4.92 2.07", "H 4.78 3.24 1.88", "H 4.24 3.83 3.46", "C -1.11 2.42 2.85", "N 0.23 2.16 3.37", "C 0.24 2.71 4.71", "H -1.86 2.09 3.59", "H -1.28 3.50 2.70", "H -1.31 1.91 1.92", "H -0.17 3.73 4.71", "H -0.39 2.13 5.39", "H 1.24 2.77 5.15", "C 1.51 -1.75 1.36", "N 0.63 -0.61 1.68", "C -0.46 -1.04 2.59", "H 1.71 -2.36 2.23", "H 1.02 -2.39 0.62", "H 2.45 -1.41 0.95", "H -0.93 -1.95 2.21", "H -0.07 -1.22 3.59", "H -1.22 -0.25 2.65"], "nearest_atoms_of_the_slab": ["Ga 0.00 0.00 0.00", "Ga 2.86 3.52 0.09", "O 0.18 1.77 0.38", "O 2.83 1.49 0.39", "O -2.79 1.53 0.28", "O 0.24 -4.40 1.29", "Ga 1.85 -4.52 0.51", "O -2.31 -2.48 0.29", "O 3.06 5.54 0.06", "O 6.00 5.84 0.48", "O 3.54 -3.62 0.47", "O -0.08 5.68 0.19", "O 5.75 1.33 0.32", "O 4.27 -0.88 -0.90", "Ga 1.55 6.53 -0.04", "O 1.30 -0.46 -1.30", "O 6.19 -2.00 0.88", "Ga 2.91 0.42 -1.09", "Ga 5.87 -0.42 0.05", "Ga -2.92 3.26 -0.16", "O 1.51 -4.54 -1.36", "Ga 4.01 -2.74 -1.23", "O 4.36 3.61 -1.10", "Ga 4.76 5.73 -0.87", "Ga 5.78 2.41 -1.13", "Ga -1.57 -2.61 -1.39", "O -2.72 5.05 0.07", "O -1.29 -0.55 -1.25", "Ga 6.05 -0.48 -2.98"]}}, "orbital_levels_from_the_vacuum_eV": {"about": "A thin slab's edges differ from a thick crystal's, and may be those of either face. An empty level within 1.2 eV of the vacuum is left out.", "r²SCAN+rVV10": {"clean_slab_over_the_whole_zone": {"highest_filled": -6.41, "lowest_empty": -4.49}, "free_adsorbate": {"highest_filled": -4.55}, "with_the_adsorbate_on_the_mesh": {"highest_filled": -5.01, "lowest_empty": -3.73, "shares_of_those_on_the_adsorbate": [0.98, 0.03]}}, "HSE06": {"clean_slab_over_the_whole_zone": {"highest_filled": -7.19, "lowest_empty": -4.08}, "free_adsorbate": {"highest_filled": -5.15}, "with_the_adsorbate_on_the_mesh": {"highest_filled": -5.54, "lowest_empty": -3.37, "shares_of_those_on_the_adsorbate": [0.98, 0.02]}}}, "runs_below": "They are those on the slab with its adsorbate, and any that ran out of memory. The references' had like inputs, and are left out with their warnings. The first steps were stopped after six on purpose, which the DFT code can call a failure.", "run_times": ["run in the DFT code that needed more memory, 5 runs: 83 to 516 s each on 8 vCPUs (AMD EPYC, Intel Xeon).", "relaxations with a learned potential, and not DFT (158 atoms): 59 s on one shared H100.", "search for poses with the learned potential PET-MAD-S 1.6.0 and D3, 2 runs (158 atoms): 2,204 to 3,316 s each on 16 vCPUs (AMD EPYC).", "r²SCAN+rVV10 first steps from several poses in the DFT code, 4 runs (158 atoms): 213 to 1,106 s each on 8 vCPUs (AMD EPYC, Intel Xeon).", "r²SCAN+rVV10 relaxation, 4 runs (158 atoms): 196 to 464 s each on 8 vCPUs (AMD EPYC, Intel Xeon).", "r²SCAN+rVV10 single point, 3 runs (158 atoms): 254 to 292 s each on 16 vCPUs (AMD EPYC, Intel Xeon).", "rev-vdW-DF2 and RPBE single points (158 atoms): 83 s on 8 vCPUs (Intel Xeon).", "HSE06 single point (158 atoms): 639 s on 8 vCPUs (Intel Xeon).", "ωB97M-V single point (158 atoms): 1,473 s on 16 vCPUs (Intel Xeon)."]}